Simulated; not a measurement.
{"formula": "SrPdGa4", "space_group": "Cmcm", "property": "plasma frequency and Fermi velocity", "method": {"name": "r²SCAN", "program": "The DFT code and BoltzTraP2 26.3.1", "known_error": "In our tests on 28 metals, its plasma frequencies missed the measured ones by 13% in the median and were mostly too high, most of all in the magnets Fe and FeSn, at 1.7 and 2.6 times the measured."}, "notes": ["BoltzTraP2 interpolated the bands from 168 irreducible k-points. The sums over the Fermi surface are at 300 K, without spin–orbit coupling. The plasma frequency is Drude's, unscreened. All electrons are taken to have one mean free path λ, which isn't calculated. Correlations that make electrons heavier are left out."], "values": {"plasma_frequency_eV": 4.61, "rms_fermi_velocity_1e5_m_per_s": 7.09, "resistivity_times_mean_free_path_1e-16_ohm_m2": 17.7, "lowest_plasma_frequency_eV": 3.82, "highest_plasma_frequency_eV": 5.45, "resistivity_times_mean_free_path_along_best_axis_1e-16_ohm_m2": 12.8, "resistivity_times_mean_free_path_along_worst_axis_1e-16_ohm_m2": 23.3}, "structure": {"cell": {"a": 4.343, "b": 16.033, "c": 6.76}, "sites": [["Sr", "4c", 0, 0.3785, 0.25], ["Pd", "4c", 0, 0.7212, 0.25], ["Ga", "4a", 0, 0, 0], ["Ga", "4c", 0, 0.5676, 0.25], ["Ga", "8f", 0, 0.1824, 0.0554]], "relaxed_in": "r²SCAN", "starting_structure": "a calculated one from the Alexandria database"}, "ground_state": {"method": "r²SCAN", "program": "dft", "energy_above_hull_meV_per_atom": 90, "magnetic_order": "none"}, "notes_on_the_results": {"notes": ["The plasma frequency is 5.45 eV along a, 4.42 along c and 3.82 along b, with a root mean square of 4.61. On their own k-mesh, these sums have 0.32 states per eV and atom at the Fermi level.", "The resistivity times λ is 12.8 × 10⁻¹⁶ Ω m² along a, 20.5 along c and 23.3 along b, with a harmonic mean of 17.7."]}, "run_times": {"this_property": ["r²SCAN single point with band energies, 3 runs (12 atoms, 200 k-points): from 10 s (bands at 80 k-points) to 22 s (bands at 320 k-points) on 16 vCPUs (AMD EPYC), summing to 49 s.", "BoltzTraP2, band interpolation and Boltzmann transport, 2 runs (12 atoms, 6 bands): 8 s (80 irreducible k-points) and 8 s (168 irreducible k-points) on 4 vCPUs (AMD EPYC).", "Together these used 14 vCPU-minutes."]}}